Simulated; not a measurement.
{"subject": "A step of wet etching: the In–O bond of In(OH)₂(H₂O)–OIn(OH)₂(H₂O), attacked in water by HCl, with 3 further water molecules", "context": "The cluster is a free molecule that stands for one site of In₂O₃, with no lattice to hold it. A metal starts with at most four neighbours here, fewer than it has in many solids, and so may react far more easily than its film. Its levels include its uptake of water, which is taken to be fast, so they aren't like for like with a nonmetal's. It can take up only the case's own few waters, which it shares with any second metal, so it may still have too few. The etchant is met in hydrochloric acid and the SC-2 clean. Clusters and etchants are crossed systematically, so this needn't be a workable etch, and one step's rate isn't a film's etch rate.", "cluster_smiles": "[OH][In]([OH])(<-[OH2])[O:2][In:1]([OH])([OH])<-[OH2]", "etchant_smiles": "[ClH:3]", "numbered_atoms": "1 is the centre, 2 leaves it, and 3 or an atom like it attacks. Protons on N, O, S and halogens are free to move, so the names are of the starting forms.", "total_charge": 0, "method": {"search": "A learned potential (OrbMol-v2), with a correction for the solvent that we fitted to DFT, searched at random for the complexes, intermediates and saddles, with protons passing directly or by way of the other molecules. It kept only paths on which the named etchant breaks the named bond, though a water may bind the centre too, and which leave the cluster's other bonds whole. So an attack by another of the molecules, on another bond or on a capping group may be faster. It also left out structures with a further bridge to a metal, which can be much lower. Most of that search ran on a quicker network that we taught to copy the potential, which then refined the lowest. A second search tried more of the waters on each metal, and other ways of sharing them and their protons, at the minima and saddles of the likelier paths, and a third did so again at those that then seemed to decide the barrier. DFT converged those that seemed clearly lower, and ωB97M-V chose among them. B3LYP-D4 binds each of a metal's ligands about 10 kJ/mol more weakly than ωB97M-V. That, and its liking for H₃O⁺, were then allowed for in choosing those forms, the paths and the side wells. All structures are closed shells, so no path by way of radicals, or of the solid's own electrons and holes, was searched.", "structures_and_vibrations": "B3LYP-D4 in PySCF, in a C-PCM continuum of water with SMD's radii (but at least 2 Å for metals), then converged the lowest candidates, followed each saddle downhill to both its ends by relaxations in short steps, and gave the vibrations, by differences of its forces. Its basis is def2-SVP on H to F, and def2-TZVP on heavier atoms without the main groups' f functions, with diffuse functions on N, chalcogens and halogens. Every structure, vibration and energy here is from DFT or beyond. ", "energies": "Final energies are single points by PySCF, in the def2-TZVPD basis with density fitting, in SMD's continuum of water at 25 °C, with SMD18's radii for Br and I and at least 2 Å for each metal. Elements past Kr have def2's scalar-relativistic core potentials, and there is no other relativity, no spin–orbit coupling and no counterpoise correction. The second continuum is C-PCM, with 1.2 times the van der Waals radii (1.32 Å for H, and at least 2.4 Å for metals) and no surface tensions. The values in a vacuum are on the same structures. There most ions with two or more negative charges don't bind their last electrons, which only the basis holds in. CCSD(T) is a composite estimate of its basis limit in a vacuum, with ωB97M-V's solvation energy added: Hartree–Fock in quadruple zeta, MP2's correlation extrapolated from triple and quadruple zeta (both by PySCF), and Psi4's DLPNO-CCSD(T) less its local MP2 in triple zeta, with its normal cut-offs, but for a tight one on pairs and looser ones on triples. The bases are jun-cc-pV(n+d)Z for H, B to F and Al to Cl, cc-pwCVnZ for the d block, and aug-cc-pwCVnZ less its highest diffuse shell for the heavier p block, with core potentials from Cu on. The d block's outer cores and the heavier p block's d shells are correlated, and other cores are frozen. On 14 small reactions of ours, the local approximation was 0.014 eV (0.6% of their mean size) from canonical CCSD(T) on average, and at most 0.04 eV (3%), and bound every complex a little too weakly.", "charges_and_bond_orders": "Charges, Wiberg's bond orders (both in intrinsic atomic orbitals) and frontier levels are ωB97M-V's in SMD. Atoms are numbered by their lines in that point's own structure, and angles are in degrees.", "free_energies": "A free energy adds to each method's energy the zero-point and thermal terms of a rigid rotor and harmonic oscillator, with Grimme's free-rotor entropy for soft modes, at 1 mol/L. Each state is the lowest arrangement that was found for it, with no symmetry number or entropy of conformers, so values are for one bond. Changes of conformer and of hydrogen bonds, the moves of protons away from an intermediate's centre or within the reactants' and products' complexes, and a metal's uptake of water are all taken to be fast.", "barriers_and_rates": "The barrier is the largest rise in free energy along the path, from the separate reactants, their complex, or any intermediate that is reached before that rise's top. B3LYP-D4, with estimated thermal terms, judges which minima off the path are so reached. But where such a minimum seemed deep enough to raise the barrier, and its way in lay within about 30 kJ/mol of that top, ωB97M-V at 25 °C settles it for all methods. Every method's barrier is along the path that is lowest by ωB97M-V, which needn't be its own lowest. Rates are Eyring's, with no tunnelling or recrossing. The continuum is that of pure water at 25 °C at every temperature, which is a rough stand-in for a hot or concentrated bath, and its own entropy is counted in the energy. Bringing molecules together costs a gas's entropy here, so a barrier from the separate reactants probably grows too fast with temperature, by roughly 15 kJ/mol in 100 K, and these rates give no reliable activation energy."}, "known_errors": "These calculations missed their check against measurements, in every method. On 31 measured rates of molecules in water, ωB97M-V's barriers are 13 kJ/mol (17%) off on average, which is over a hundredfold in rate. It orders 49 of 53 clearly different pairs of molecules' rates rightly, but its differences are about as far off as the measured ones are large. Against 19 etch rates of Si, Ge and their compounds, each taken as one site's barrier, it's 27 kJ/mol (30%) off, and orders only 16 of 21 clear pairs rightly, so it doesn't predict selectivities. Its 22 activation energies are 30 kJ/mol (51%) too low on average. No molecule tested an oxidation, fluoride's attack on Si, or any bond of Si or Ge but Si–O, and nothing tested HfO₂, ZrO₂, a low-k film or any III–V compound but AlN. For metals, ωB97M-V's barriers are 15 kJ/mol (29%) too low on average for eight exchanges on dissolved Al and Ga. Against nine etch rates of metals' oxides they are 44 (54%) too low, and order only 8 of 14 clear pairs rightly. In our own tests, three new searches in place of the one, with an earlier and less thorough way of following them up, moved 102 barriers by 4 kJ/mol (6%) on average, 13 of them by over 10, and by at most 26. Converging and vibrating the structures again in a triple-zeta basis on every atom moved 21 smaller cases' barriers by 1.2 kJ/mol (1.4%) on average, and by at most 4. The forces leave out the grid's response. Adding it, on a finer grid, moved 34 structures' free energies by 0.3 kJ/mol on average (0.4% of a typical barrier), and by at most 3.", "separate_reactants": {"about": "The zero of every level is the cluster alone at 1 mol/L, and the etchant together with its waters at 1 mol/L, each in the continuum. That leaves out the coming together of Cl⁻ and H₃O⁺ from a dilute bath, whose free energy is +22 kJ/mol by ωB97M-V at 1 mol/L, from three waters round each. The cluster's form has OH(In) and OH(In)(In) in place of the named form's O(In)(In) and OH₂(In), since none was found that is clearly lower by ωB97M-V. Its metal has taken up no more water there, so the other levels include any that it then binds.", "cluster": {"centre": "In6", "centre's_charge": 1.66, "centre's_neighbours": [{"atoms": "In6–O5", "group": "OH(In), which leaves", "length_ang": 2.16, "bond_order": 0.38, "charge": -0.91, "hydrogen_bonds_accepted": 0}, {"atoms": "In6–O7", "group": "OH", "length_ang": 2.063, "bond_order": 0.56, "charge": -0.96, "hydrogen_bonds_accepted": 1, "angle_from_the_leaving_atom": 94}, {"atoms": "In6–O8", "group": "OH", "length_ang": 2.091, "bond_order": 0.5, "charge": -0.92, "hydrogen_bonds_accepted": 1, "angle_from_the_leaving_atom": 99}, {"atoms": "In6–O9", "group": "OH", "length_ang": 2.041, "bond_order": 0.64, "charge": -0.98, "hydrogen_bonds_accepted": 0, "angle_from_the_leaving_atom": 112}], "highest_filled_eV": -10.6, "lowest_empty_eV": -0.136}, "etchant_with_its_waters": {"molecules": "Cl⁻ + H₃O⁺ + 2 H₂O", "highest_filled_eV": -9.665}}, "mechanism": "binding first: the metal takes a new group, beside its waters or in place of one, and the bond breaks afterwards", "lowest_path_found": [{"point": "the reactants' complex", "molecules": "In₂H₁₅O₁₀⁺ + Cl⁻", "free_energy_at_25_C_kJ_per_mol": {"ωB97M-V": -110.5, "PBE0-D3(BJ)": -91.1, "r²SCAN-D4": -109.3, "LC-ωPBE-D3(BJ)": -101.4, "ωB97M-V in C-PCM": -133.5}, "energy_without_thermal_terms_by_ωB97M-V_kJ_per_mol": -171.1, "centre": "In6", "centre's_charge": 1.57, "centre's_neighbours": [{"atoms": "In6–O5", "group": "OH(In), which leaves", "length_ang": 2.172, "bond_order": 0.36, "charge": -0.9, "hydrogen_bonds_accepted": 0}, {"atoms": "In6–O7", "group": "OH", "length_ang": 2.079, "bond_order": 0.56, "charge": -1.01, "hydrogen_bonds_accepted": 0, "angle_from_the_leaving_atom": 166}, {"atoms": "In6–O8", "group": "OH", "length_ang": 2.125, "bond_order": 0.45, "charge": -0.92, "hydrogen_bonds_accepted": 1, "angle_from_the_leaving_atom": 88}, {"atoms": "In6–O9", "group": "OH₂", "length_ang": 2.261, "bond_order": 0.3, "charge": -0.76, "hydrogen_bonds_accepted": 0, "angle_from_the_leaving_atom": 91}, {"atoms": "In6–O11", "group": "OH₂", "length_ang": 2.316, "bond_order": 0.24, "charge": -0.72, "hydrogen_bonds_accepted": 0, "angle_from_the_leaving_atom": 85}, {"atoms": "In6–O12", "group": "OH₂", "length_ang": 2.334, "bond_order": 0.24, "charge": -0.73, "hydrogen_bonds_accepted": 0, "angle_from_the_leaving_atom": 81}]}, {"point": "saddle 1", "what": "Between the two ends of its descents, In6–Cl10 forms.", "unstable_mode_per_cm": "62i", "that_mode_mostly_changes": ["In6–Cl10"], "free_energy_at_25_C_kJ_per_mol": {"ωB97M-V": -92.0, "PBE0-D3(BJ)": -66.2, "r²SCAN-D4": -89.3, "LC-ωPBE-D3(BJ)": -78.6, "ωB97M-V in C-PCM": -119.1}, "energy_without_thermal_terms_by_ωB97M-V_kJ_per_mol": -153.1, "centre": "In6", "centre's_charge": 1.5, "centre's_neighbours": [{"atoms": "In6–O5", "group": "OH(In), which leaves", "length_ang": 2.202, "bond_order": 0.33, "charge": -0.9, "hydrogen_bonds_accepted": 0}, {"atoms": "In6–O7", "group": "OH", "length_ang": 2.105, "bond_order": 0.46, "charge": -0.92, "hydrogen_bonds_accepted": 1, "angle_from_the_leaving_atom": 103}, {"atoms": "In6–O8", "group": "OH", "length_ang": 2.067, "bond_order": 0.57, "charge": -1.0, "hydrogen_bonds_accepted": 0, "angle_from_the_leaving_atom": 97}, {"atoms": "In6–O9", "group": "OH", "length_ang": 2.121, "bond_order": 0.45, "charge": -0.93, "hydrogen_bonds_accepted": 1, "angle_from_the_leaving_atom": 84}, {"atoms": "In6–Cl10", "group": "Cl", "length_ang": 3.066, "bond_order": 0.25, "charge": -0.71, "hydrogen_bonds_accepted": 1, "angle_from_the_leaving_atom": 74}, {"atoms": "In6–O12", "group": "OH₂", "length_ang": 2.415, "bond_order": 0.21, "charge": -0.72, "hydrogen_bonds_accepted": 0, "angle_from_the_leaving_atom": 170}]}, {"point": "intermediate 1", "what": "an intermediate with the bond whole, and a new group other than water on the metal", "molecules": "In₂H₁₃O₉Cl + H₂O", "free_energy_at_25_C_kJ_per_mol": {"ωB97M-V": -124.2, "PBE0-D3(BJ)": -106.2, "r²SCAN-D4": -125.0, "LC-ωPBE-D3(BJ)": -116.1, "ωB97M-V in C-PCM": -156.5}, "energy_without_thermal_terms_by_ωB97M-V_kJ_per_mol": -188.2, "centre": "In6", "centre's_charge": 1.44, "centre's_neighbours": [{"atoms": "In6–O5", "group": "OH(In), which leaves", "length_ang": 2.216, "bond_order": 0.32, "charge": -0.91, "hydrogen_bonds_accepted": 0}, {"atoms": "In6–O7", "group": "OH₂", "length_ang": 2.288, "bond_order": 0.27, "charge": -0.75, "hydrogen_bonds_accepted": 0, "angle_from_the_leaving_atom": 94}, {"atoms": "In6–O8", "group": "OH", "length_ang": 2.112, "bond_order": 0.47, "charge": -0.94, "hydrogen_bonds_accepted": 1, "angle_from_the_leaving_atom": 85}, {"atoms": "In6–O9", "group": "OH", "length_ang": 2.12, "bond_order": 0.45, "charge": -0.92, "hydrogen_bonds_accepted": 1, "angle_from_the_leaving_atom": 85}, {"atoms": "In6–Cl10", "group": "Cl", "length_ang": 2.51, "bond_order": 0.61, "charge": -0.59, "hydrogen_bonds_accepted": 0, "angle_from_the_leaving_atom": 173}, {"atoms": "In6–O12", "group": "OH₂", "length_ang": 2.359, "bond_order": 0.22, "charge": -0.72, "hydrogen_bonds_accepted": 0, "angle_from_the_leaving_atom": 84}]}, {"point": "saddle 2", "what": "Between the two ends of its descents, In6–O5 breaks.", "unstable_mode_per_cm": "83i", "that_mode_mostly_changes": ["O5–In6"], "free_energy_at_25_C_kJ_per_mol": {"ωB97M-V": -89.7, "PBE0-D3(BJ)": -80.0, "r²SCAN-D4": -95.6, "LC-ωPBE-D3(BJ)": -85.3, "ωB97M-V in C-PCM": -118.2}, "energy_without_thermal_terms_by_ωB97M-V_kJ_per_mol": -156.0, "centre": "In6", "centre's_charge": 1.46, "centre's_neighbours": [{"atoms": "In6–O5", "group": "OH(In), which leaves", "length_ang": 3.0, "bond_order": 0.07, "charge": -0.91, "hydrogen_bonds_accepted": 1}, {"atoms": "In6–O7", "group": "OH₂", "length_ang": 2.237, "bond_order": 0.3, "charge": -0.76, "hydrogen_bonds_accepted": 0, "angle_from_the_leaving_atom": 97}, {"atoms": "In6–O8", "group": "OH₂", "length_ang": 2.301, "bond_order": 0.26, "charge": -0.75, "hydrogen_bonds_accepted": 0, "angle_from_the_leaving_atom": 56}, {"atoms": "In6–O9", "group": "OH", "length_ang": 2.096, "bond_order": 0.49, "charge": -0.91, "hydrogen_bonds_accepted": 1, "angle_from_the_leaving_atom": 83}, {"atoms": "In6–Cl10", "group": "Cl", "length_ang": 2.449, "bond_order": 0.69, "charge": -0.55, "hydrogen_bonds_accepted": 0, "angle_from_the_leaving_atom": 158}, {"atoms": "In6–O12", "group": "OH", "length_ang": 2.079, "bond_order": 0.52, "charge": -0.93, "hydrogen_bonds_accepted": 1, "angle_from_the_leaving_atom": 76}]}, {"point": "the products' complex", "molecules": "InH₁₀O₆⁺ + InH₅O₄Cl⁻", "free_energy_at_25_C_kJ_per_mol": {"ωB97M-V": -97.8, "PBE0-D3(BJ)": -79.9, "r²SCAN-D4": -98.5, "LC-ωPBE-D3(BJ)": -90.7, "ωB97M-V in C-PCM": -126.8}, "energy_without_thermal_terms_by_ωB97M-V_kJ_per_mol": -150.1, "centre": "In6", "centre's_charge": 1.46, "centre's_neighbours": [{"atoms": "In6–O5", "group": "OH₂(In), which leaves", "length_ang": 3.976, "bond_order": 0, "charge": -0.76, "hydrogen_bonds_accepted": 0}, {"atoms": "In6–O7", "group": "OH₂", "length_ang": 2.303, "bond_order": 0.26, "charge": -0.77, "hydrogen_bonds_accepted": 0}, {"atoms": "In6–O8", "group": "OH", "length_ang": 2.105, "bond_order": 0.47, "charge": -0.92, "hydrogen_bonds_accepted": 1}, {"atoms": "In6–O9", "group": "OH", "length_ang": 2.108, "bond_order": 0.46, "charge": -0.92, "hydrogen_bonds_accepted": 1}, {"atoms": "In6–Cl10", "group": "Cl", "length_ang": 2.527, "bond_order": 0.59, "charge": -0.61, "hydrogen_bonds_accepted": 0}, {"atoms": "In6–O12", "group": "OH", "length_ang": 2.074, "bond_order": 0.57, "charge": -1.01, "hydrogen_bonds_accepted": 0}]}], "barrier": {"at_25_C_kJ_per_mol": {"ωB97M-V": 34.5, "PBE0-D3(BJ)": 26.3, "r²SCAN-D4": 29.4, "LC-ωPBE-D3(BJ)": 30.8, "ωB97M-V in C-PCM": 38.3}, "range_over_the_methods_kJ_per_mol": 12.0, "that_range_as_percent_of_ωB97M-V's_barrier": 35, "by_ωB97M-V_it_runs": "from intermediate 1 to saddle 2", "its_parts_by_ωB97M-V_kJ_per_mol": {"energy_in_a_vacuum": 53.0, "the_continuum": -20.8, "zero_point_energy": -0.6, "thermal_enthalpy": -3.2, "minus_T_times_entropy": 6.1}, "the_same_rise_by_the_structures'_B3LYP-D4_kJ_per_mol": 27.9}, "rates": [{"celsius": 25, "barrier_by_ωB97M-V_kJ_per_mol": 34.5, "log10_of_the_rate_per_second_with_1_mol_per_L_of_etchant_with_its_parts_together": {"ωB97M-V": 6.7, "PBE0-D3(BJ)": 8.2, "r²SCAN-D4": 7.6, "LC-ωPBE-D3(BJ)": 7.4, "ωB97M-V in C-PCM": 6.1}}, {"celsius": 80, "barrier_by_ωB97M-V_kJ_per_mol": 35.7, "log10_of_the_rate_per_second_with_1_mol_per_L_of_etchant_with_its_parts_together": {"ωB97M-V": 7.6, "PBE0-D3(BJ)": 8.8, "r²SCAN-D4": 8.3, "LC-ωPBE-D3(BJ)": 8.1, "ωB97M-V in C-PCM": 7.0}}], "net_reaction": {"about": "That bond's reaction with the neutral reagent, between separate molecules in the continuum with no explicit water, each at 1 mol/L but for water, which is pure. The form of [OH][In]([OH])(<-[OH2])[O][In]([OH])([OH])<-[OH2] that is used has OH(In) and OH(In)(In) in place of the named form's O(In)(In) and OH₂(In), since none was found that is clearly lower by ωB97M-V. Against eight measured equilibria, ωB97M-V's net reactions are 28 kJ/mol (109%) too favourable for the four in which HF replaces a borate's OH, and 6 (47%) off on average for the rest.", "smiles": "Cl + [OH][In]([OH])(<-[OH2])[O][In]([OH])([OH])<-[OH2] >> [OH][In]([OH])(<-[OH2])[Cl] + [OH][In]([OH])([OH])<-[OH2]", "free_energy_at_25_C_kJ_per_mol": {"ωB97M-V": -58.9, "PBE0-D3(BJ)": -58.3, "r²SCAN-D4": -52.1, "LC-ωPBE-D3(BJ)": -55.4, "CCSD(T)": -59.2, "ωB97M-V in C-PCM": -49.1}, "energy_without_thermal_terms_by_ωB97M-V_kJ_per_mol": -35.7}, "other_saddles_or_held_points": {"about": "These are the structures' own B3LYP-D4 energies, with no thermal terms, above the reactants' complex. None is on the paths above.", "list": [{"between": ["the products' complex", "an intermediate with the bond whole, and a new group other than water on the metal"], "is_a_saddle": true, "energy_kJ_per_mol": 26.0, "changing_bonds_ang": ["O–In 3.17"]}, {"between": ["intermediate 1", "an intermediate with the bond whole, and a new group other than water on the metal"], "is_a_saddle": true, "energy_kJ_per_mol": 32.4, "changing_bonds_ang": ["O–H 1.22", "O–H 1.37", "O–H 1.09", "O–H 1.21"]}]}, "starts_in_the_search": 11410, "series": ["M(OH)₂(H₂O)–OM(OH)₂(H₂O), in which what changes is the element M", "In(OH)₂(H₂O) bound to a metal through O, in which what changes is the group that leaves", "In(OH)₂(H₂O)–OIn(OH)₂(H₂O) with each etchant"], "structures_ang": {"the separate cluster": ["O 0.322 1.838 3.271", "In 0.537 1.237 1.348", "O 1.541 2.060 -0.217", "O 1.267 -0.824 1.585", "O -1.245 0.577 0.370", "In -0.916 -0.709 -1.333", "O 0.227 0.681 -2.341", "O 0.391 -2.078 -0.445", "O -2.656 -1.521 -2.023", "H 0.375 2.805 3.319", "H 1.168 1.620 -1.017", "H 0.954 -1.406 0.780", "H 2.234 -0.898 1.639", "H 0.788 0.245 -3.000", "H -0.058 -2.907 -0.220", "H -1.901 0.219 0.989", "H -3.028 -0.939 -2.705"], "the reactants' complex": ["O 2.468 0.992 -0.325", "In 1.779 -0.202 1.233", "O 2.698 -0.822 2.952", "O 1.231 1.761 2.284", "O -0.303 -0.543 0.935", "In -1.144 -0.317 -1.055", "O -2.379 -0.081 -2.712", "O 0.247 -1.780 -1.717", "O 0.181 1.472 -1.449", "Cl -0.717 3.591 0.721", "O -2.685 -1.896 -0.352", "O -2.536 1.146 0.116", "O 2.120 -2.023 -0.049", "H 3.060 0.481 -0.898", "H -0.122 2.235 -0.902", "H 0.835 1.634 3.162", "H 0.593 2.338 1.784", "H -1.939 0.494 -3.356", "H 0.551 -1.597 -2.618", "H 3.010 -1.733 2.837", "H 1.119 1.288 -1.095", "H -0.826 -0.047 1.584", "H -2.912 -2.540 -1.044", "H -2.368 -2.426 0.399", "H -2.046 1.974 0.360", "H -3.275 1.437 -0.444", "H 1.992 -2.858 0.429", "H 1.370 -1.978 -0.779"], "saddle 1": ["O 3.053 0.978 -1.561", "In 1.794 -0.365 -0.156", "O 3.609 -1.282 0.165", "O 1.700 1.042 1.585", "O 0.216 0.883 -0.831", "In -1.752 0.760 0.150", "O -1.807 -1.234 0.822", "O -2.734 2.117 -1.062", "O -0.752 1.694 1.770", "Cl -1.932 -0.969 -2.376", "O 0.635 -1.782 1.126", "O -3.762 0.959 1.472", "O 1.110 -1.763 -1.881", "H 2.720 1.889 -1.627", "H -1.179 1.498 2.617", "H 2.023 0.651 2.412", "H 0.705 1.310 1.745", "H -2.069 -1.747 0.038", "H -2.707 1.759 -1.962", "H 3.489 -2.014 0.788", "H 3.988 1.055 -1.308", "H 0.054 0.724 -1.775", "H -0.391 -1.609 1.024", "H 0.784 -2.707 0.875", "H -4.513 1.261 0.934", "H -4.033 0.094 1.823", "H 0.158 -1.581 -2.095", "H 1.594 -1.623 -2.711"], "intermediate 1": ["O 1.379 -3.166 1.974", "In 1.106 -1.482 0.837", "O 0.670 -2.679 -1.023", "O 2.548 -0.400 -0.214", "O -0.785 -0.580 0.537", "In -1.133 0.708 -1.232", "O 1.060 1.334 -1.417", "O -1.494 2.224 0.194", "O -0.720 -1.043 -2.354", "Cl -1.838 2.082 -3.211", "O 0.540 2.367 1.841", "O -3.365 -0.017 -0.993", "O 1.336 -0.028 2.584", "H 1.489 -2.907 2.902", "H 0.134 -3.469 -0.855", "H 1.692 0.672 -0.959", "H 2.964 -0.962 -0.886", "H 1.212 2.189 -0.982", "H -1.677 3.065 -0.251", "H -0.336 -0.822 -3.215", "H 0.096 -2.049 -1.626", "H -1.062 -0.098 1.332", "H 0.264 2.913 2.591", "H -0.254 2.343 1.213", "H -3.447 -0.620 -0.235", "H -3.674 -0.532 -1.757", "H 2.255 0.056 2.884", "H 1.040 0.902 2.320"], "saddle 2": ["O 0.075 -2.217 -0.599", "In 0.897 -1.287 1.089", "O 2.709 -0.743 -0.120", "O 2.019 -2.335 2.460", "O 0.610 0.775 1.264", "In -0.108 1.540 -1.546", "O -0.856 -0.470 -2.183", "O 0.896 2.962 -0.042", "O 1.786 0.741 -1.958", "Cl -0.458 2.989 -3.489", "O -1.109 -1.656 2.146", "O -1.889 1.725 -0.490", "O -2.916 -0.356 0.753", "H -0.636 -2.820 -0.335", "H 3.141 -1.510 -0.529", "H -0.502 -1.210 -1.541", "H 1.428 -2.796 3.075", "H -1.825 -0.516 -2.129", "H 0.968 2.211 0.633", "H 2.412 1.465 -2.108", "H 2.380 -0.142 -0.897", "H -1.134 -1.317 3.056", "H -1.827 -1.158 1.640", "H 1.804 3.189 -0.301", "H -1.858 2.498 0.094", "H -3.268 -0.927 0.053", "H -0.227 0.932 1.727", "H -2.511 0.433 0.274"], "the products' complex": ["O -0.701 -1.653 -0.337", "In 0.472 -1.012 1.259", "O 1.912 0.112 -0.024", "O 1.788 -2.909 0.893", "O -0.976 0.659 1.561", "In -0.485 2.012 -2.145", "O -1.794 0.148 -1.802", "O -0.990 2.503 -0.161", "O 1.047 0.580 -2.358", "Cl 1.041 4.005 -2.435", "O 1.522 -0.653 3.005", "O -1.742 2.547 -3.705", "O -0.876 -2.333 2.625", "H -0.205 -2.257 -0.910", "H -0.873 -2.061 3.558", "H -1.356 -0.564 -1.208", "H 2.269 -3.185 1.692", "H -2.641 0.362 -1.383", "H -0.865 1.078 2.429", "H 1.775 0.956 -2.876", "H 1.573 0.310 -0.989", "H 1.280 -3.689 0.615", "H 2.313 -0.132 2.801", "H -0.467 3.264 0.135", "H -2.412 1.855 -3.815", "H 2.160 0.969 0.359", "H -0.956 1.428 0.857", "H -1.810 -2.340 2.359"]}, "run_times": ["search by a learned potential (OrbMol-v2) plus a model of solvation (28 atoms): 847 s on 32 vCPUs (AMD EPYC).", "convergence of saddles, with the descents to their ends, by B3LYP-D4 in C-PCM water, in PySCF, 6 runs (28 atoms): 680 to 1,018 s each on 16 vCPUs (AMD EPYC, Intel Xeon).", "relaxation of the lowest candidates by B3LYP-D4 in C-PCM water, in PySCF, 8 runs (28 atoms): 71 to 675 s each on 16 vCPUs (AMD EPYC, Intel Xeon).", "search by a learned potential (OrbMol-v2) plus a model of solvation, 8 runs (11 to 28 atoms): 74 to 1,686 s each on 16 vCPUs (AMD EPYC, Intel Xeon).", "vibrations by B3LYP-D4 in C-PCM water, in PySCF, 5 runs (28 atoms): 659 to 1,252 s each on 32 vCPUs (AMD EPYC, Intel Xeon).", "def2-TZVPD single points in PySCF, in four functionals in SMD water, and in ωB97M-V also in C-PCM and a vacuum, 13 runs (28 atoms): 730 to 999 s each on 8 vCPUs (AMD EPYC, Intel Xeon).", "relaxation of the lowest candidates by B3LYP-D4 in C-PCM water, in PySCF, 2 runs (17 atoms): 216 to 218 s each on 8 vCPUs (AMD EPYC, Intel Xeon).", "vibrations by B3LYP-D4 in C-PCM water, in PySCF, 2 runs (17 atoms): 328 to 355 s each on 16 vCPUs (AMD EPYC).", "def2-TZVPD single points in PySCF, in four functionals in SMD water, and in ωB97M-V also in C-PCM and a vacuum, 6 runs (2 to 17 atoms): 9 to 475 s each on 4 vCPUs (AMD EPYC).", "relaxation of the lowest candidates by B3LYP-D4 in C-PCM water, in PySCF, 4 runs (2 to 11 atoms): 16 to 324 s each on 4 vCPUs (AMD EPYC, Intel Xeon).", "vibrations by B3LYP-D4 in C-PCM water, in PySCF, 4 runs (2 to 11 atoms): 7 to 196 s each on 4 vCPUs (AMD EPYC).", "search by a learned potential (OrbMol-v2) plus a model of solvation, 3 runs (2 to 10 atoms): 9 to 236 s each on 4 vCPUs (AMD EPYC)."]}